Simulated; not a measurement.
{"film": "amorphous In–Ga–Zn oxide (In:Ga:Zn = 2:1:3)", "defect": "a proton", "series": "Protons in whole cells of amorphous In–Ga–Zn oxides, from film to film", "method": "Plane-wave PAW DFT in our DFT code, at the one k-point (¼, ¼, ¼) and at the film's own fixed lattice. r²SCAN found the structures, with the middle of a smooth cutoff at 330 eV in the searches and then at 540 eV. HSE06, DD-PBE0 and HISS are single points at those structures, at 510 eV. DD-PBE0 has 1/ε∞ = 0.26 of exact exchange, by the film's calculated ε∞, and HISS is a double range-separated hybrid. An even number of electrons was relaxed without spin, and then tested for a lower magnetic state in r²SCAN, but not in the hybrids. \"HSE06, relaxed\" has each structure converged again in HSE06. The search alone was at the k-point (½, ½, ½). A site is named by the metals about its O in the perfect film. The proton was relaxed from three starts on every O, and from more on the lower ones, with no anneal of the film. The hydride was relaxed in holes throughout the cell, and again about the lowest. A minimum or a hop wasn't kept if its atoms that move over 0.5 Å are 20 or more, and form a chain across the cell, and so join their own images. A glass can relax for good when it's disturbed. So at low or limiting minima the defect was undone and the film relaxed, and any gain of over 0.05 eV was added back there, and at each minimum that is nearer to that film than to the first. That test can miss a gain, so a low site may still owe some of its depth to one. It can also find a gain that a form hadn't taken, which puts that form too high. At −1, H was also searched throughout the cell as a hydroxyl beside two electrons that metals trap, mostly by drawing two metals together as the O between them made way. That search was at (¼, ¼, ¼), and passed over any form whose undoing left the glass itself lower. Each such form has its own correction for images. It had no hops, so how fast it arises is unknown. The table's energies are r²SCAN single points at 540 eV on the search's structures. An O's lowest minimum may also be one that the search for hops came upon, and the low sites were searched hardest. The cell's lowest were relaxed again at 540 eV. A linear fit of ours, of the hybrids' energies to interatomic distances, then picked any further minima of charge +1 that a hybrid might put under the lowest, and up to three of those were converged too. One was passed over if it lay in another relaxed film, or if its own or a neighbour's undoing showed a gain in r²SCAN, or by that fit one of over half its depth in a hybrid. No value is the fit's. A formation energy has the Fermi level at the same method's conduction edge, with the atoms at rest, counts O from ½O₂ and H from ½H₂, and has Kumagai and Oba's correction for a charge's images, as the mean over the cell's converged structures at that charge. The level is the Fermi level at which the lowest forms that were found at the two charges tie, wherever they lie in the cell. It's counted from that edge, so one in the gap is negative. Lengths, charges and harmonic wavenumbers are r²SCAN's. In, Ga and Zn count as bonded to O within 2.65, 2.35 and 2.5 Å, and to H within 2.45, 2.2 and 2.25. A bond to O is broken or made if it passes that by 0.15 Å on both sides.", "film's_making": "The film is modelled by 7 cubic, periodic and stoichiometric cells of 162 atoms, with no surface and no hydrogen of their own. A learned potential cooled each from a melt, at 10 K/ps from 1,900 to 700 K, at no pressure. 3 more of this film's cells were dropped for beginning to crystallise. r²SCAN relaxed the cells to zero pressure, though a cube keeps a shear stress of about 1 GPa, and aged them: it put a vacancy (neutral, and +2) or a proton at each O, or a hydride beside each metal atom, relaxed, undid that and relaxed again, and kept any form that was over 0.04 eV lower with no O–O or metal–metal bond. A wider search can still find lower ones. A sputtered or ALD film isn't made so, and its structure may differ.", "known_errors": "In six cells of different compositions, r²SCAN's search for the proton went on with more starts at every O and about 70% more hops, which lowered the lowest site in one, by 0.06 eV. An anneal by a learned potential, of 32 ps at up to 900 K, then led to a deeper site in two, by 0.12 and 0.18 eV (9 and 15% of the long-range barrier), or in all six, by up to 0.5, if changes that span the cell count. None of those cells was of lowered density. Some of a site's depth in a hybrid may be a gain of the film's that r²SCAN lacks. The remaining tests were of defects at single sites in such films. Forms in five compositions were relaxed again in cells eight times as large, in r²SCAN at the lower cutoff and with no new search. Some bare vacancies then gave their electrons to the band, and fell by 0.4 to 1.5 eV (30% of r²SCAN's gap or more), so the small cell can hold forms that a film wouldn't. They were all three neutral ones whose filled level lay within 0.3 eV of the conduction edge, three of 13 from there to 0.7, and seven of nine at +1 within 0.6, but none of 13 deeper forms. With electrons kept at the defect, 39 levels moved by 0.05 eV (root mean square; 4% of that gap), and 81 formation energies by 0.06, but 20 others, in which more than five atoms move over 0.5 Å, by 0.18 (15%). At the same structures, 16 r²SCAN levels differed in VASP by 0.04 eV, and 40 formation energies by 0.07 (root mean squares; 3 and 5% of the gap). From each method's conduction edge, 29 levels lay on average 0.57 eV higher in r²SCAN than in the RPA with G₀W₀'s edge, and 0.40 higher in HSE06 (19 and 14% of G₀W₀'s gap). DD-PBE0's and HISS's differed from the RPA's by 2 and 5% of it (root mean squares), though their gaps are 17% wider. Those tests were made before the hydroxyl was searched at −1. With about twice the starts its energy stayed within 0.05 eV at 17 of 24 sites, fell at six, by up to 0.3 eV (about 25% of r²SCAN's gap), and rose at one, by 0.4. A site then also starts from the whole cell's other minima, which lowered about one in eight, by a median of 0.3 eV and up to 1.2. Others may be missed by as much. In cells eight times as large, 20 forms with two electrons trapped beside one H were relaxed again too. Five of the nine whose filled level lay over r²SCAN's conduction edge or within 0.3 eV of it gave them to the band, but none of 11 deeper ones. With their electrons kept, their levels moved by 0.05 eV (root mean square; 3% of r²SCAN's gap). With the hydroxyl, 13 r²SCAN levels differed in VASP by 0.02 eV (2% of the gap), and 11 lay on average 0.57 eV over the RPA's, HSE06's 0.36 over, DD-PBE0's 0.04 under and HISS's 0.06 over (19, 12, 1 and 2% of G₀W₀'s gap). The correction for images puts its whole charge at the H, which by a model of two point charges lowers its level by about 0.02 eV.", "lab_check": "We found no measured thermodynamic level or formation energy of this defect in an amorphous film, so those and their trends with composition are unchecked. r²SCAN and HSE06 make H a shallow donor in crystalline ZnO, In₂O₃ and β-Ga₂O₃, as H or muonium is observed to be, while DD-PBE0 and HISS put its (+1/−1) level 0.3 eV under β-Ga₂O₃'s conduction edge. In dense amorphous InGaZnO₄ each method makes the lowest H⁺ stabler than the lowest H⁻ up to the conduction edge, in all eight cells, and in HSE06 no neutral atom was stable at any of 58 sites, as measured carriers and muons imply. A hydroxyl beside two trapped electrons, which was searched after that check, is stabler than the cell's lowest H⁺ at the edge in one of them in DD-PBE0 and HISS, and in none in r²SCAN or HSE06. With no bar set, H⁻'s filled level there (at the 50 or so sites where it stood out from the valence band) was on average 27% shallower in HSE06 than a measured state that grows with H but may be OH's, and 3 to 6% deeper in HISS and DD-PBE0. Five of hydrogen's harmonic wavenumbers in crystalline ZnO and In₂O₃ were 5.3% from measured ones in r²SCAN (root mean square, with the stretches' anharmonicity taken out), which just misses our bar of 5%. HSE06's gap of amorphous InGaZnO₄ is 21% under measured ones, and DD-PBE0's and HISS's are 8 to 9% over.", "cell": {"name": "cell 2", "atoms": "In24 Ga12 Zn36 O90", "side_Å": 12.63, "film's_density_g/cm³": 6.06, "defects_per_cm³": "5e+20"}, "table_in_r²SCAN": {"columns": "the O and its metals; and at its lowest minimum, H's distances to that O and to the next in Å, the furthest move of an atom of the film in Å, and the energy. Energies are in eV, over the table's lowest.", "rows": ["72 In2Zn2 1.019 1.54 0.7 0.26", "73 In2Zn2 0.993 1.67 1.7 0.54", "74 InGaZn2 0.997 1.80 1.0 0.82", "75 InGaZn 1.019 1.53 0.6 1.04", "76 InGaZn2 0.973 2.35 0.8 1.73", "77 In3Zn 0.980 1.96 1.0 0.00", "78 InGaZn2 1.036 1.52 0.8 1.50", "79 InGaZn2 1.042 1.47 0.7 1.71", "80 InZn3 0.971 2.12 0.6 1.40", "81 InZn3 1.026 1.60 0.5 1.48", "82 In2GaZn 0.993 1.67 0.5 1.35", "83 In2Ga 0.978 2.01 0.2 1.25", "84 InGaZn2 1.022 1.60 0.7 1.25", "85 In2Zn2 0.975 1.98 1.0 0.57", "86 In2GaZn 1.027 1.57 0.7 0.35", "87 Ga2Zn2 1.008 1.56 1.1 0.51", "88 GaZn3 0.976 2.13 0.7 1.53", "89 In2Ga 1.013 1.71 0.5 1.18", "90 InZn3 1.004 1.71 0.8 0.35", "91 In2Zn 0.999 1.63 0.4 0.60", "92 InZn3 0.991 1.78 0.7 0.88", "93 In3Zn 1.041 1.52 0.9 0.85", "94 InZn3 0.983 1.97 0.6 1.00", "95 InZn3 0.969 2.16 0.6 0.57", "96 InGaZn 0.976 2.19 0.2 1.09", "97 In2Zn 0.987 2.04 0.4 0.56", "98 InGaZn2 0.982 2.04 0.8 1.34", "99 In2GaZn 1.040 1.51 0.6 1.57", "100 InGaZn2 0.969 1.99 1.0 0.46", "101 In4 0.971 2.38 0.9 0.83", "102 InZn2 1.012 1.65 0.8 0.78", "103 In2Ga 0.978 1.97 0.3 1.06", "104 InZn2 1.023 1.61 1.0 0.52", "105 In2GaZn 1.023 1.50 1.1 0.51", "106 In2Ga 0.990 1.95 0.8 0.85", "107 In2Zn2 0.981 1.93 1.1 0.50", "108 InZn3 0.998 1.67 0.9 1.19", "109 In2Zn2 0.969 2.58 1.0 0.75", "110 GaZn2 0.996 1.67 0.5 0.78", "111 In2Ga 0.975 2.20 0.8 1.08", "112 In2Ga 0.972 2.26 0.2 1.06", "113 In2Zn2 0.971 2.35 0.4 0.79", "114 In2Ga 0.966 2.23 0.7 0.83", "115 InGaZn2 0.964 2.16 1.1 1.43", "116 InZn3 0.981 1.98 1.4 0.22", "117 In2Ga 0.985 1.85 0.8 0.57", "118 InGaZn2 0.998 1.72 0.6 1.28", "119 InZn3 0.976 1.99 1.0 0.62", "120 InZn3 0.982 2.08 1.1 0.87", "121 GaZn3 0.971 2.16 0.7 1.41", "122 In3Zn 1.008 1.65 0.6 0.57", "123 InGaZn 0.993 1.78 0.6 0.64", "124 InZn3 1.039 1.51 1.3 0.56", "125 InZn2 0.974 2.21 0.7 0.32", "126 In2Zn2 1.005 1.69 0.7 0.80", "128 In2Zn2 0.974 2.11 0.3 0.99", "129 GaZn3 0.990 1.72 0.8 0.84", "130 In2Zn2 1.020 1.55 1.2 0.45", "131 In3Zn 1.008 1.65 1.2 0.47", "132 In2Ga 0.988 2.03 0.7 1.14", "133 Zn3 0.978 1.96 0.3 0.75", "134 Ga2Zn 0.989 1.95 0.3 1.31", "135 In2Ga 0.968 2.69 0.7 0.90", "137 Zn4 0.989 1.78 0.7 1.23", "138 InGaZn2 1.059 1.41 0.7 1.43", "139 GaZn2 0.978 1.72 1.0 0.59", "140 In2Zn2 0.994 1.85 0.5 1.65", "141 InZn3 0.992 1.85 1.5 0.49", "142 InGaZn 0.993 1.93 0.9 0.86", "143 In2Zn2 0.999 1.70 0.6 1.17", "144 In2Zn2 0.979 2.08 0.3 1.06", "145 In2GaZn 0.978 2.18 0.8 0.85", "146 InZn3 1.009 1.60 0.8 1.22", "147 InGaZn2 0.979 1.94 0.8 1.46", "148 In2Zn 1.097 1.35 0.8 0.37", "149 InGaZn 1.011 1.50 0.5 0.57", "150 InZn3 0.999 1.60 0.5 0.76", "151 InGaZn2 0.977 2.17 0.5 1.43", "152 In2Zn2 0.966 2.18 0.7 1.52", "153 InGaZn2 1.003 1.61 0.5 1.31", "154 In2Zn2 0.996 1.64 1.0 0.78", "155 InGaZn2 1.002 1.74 0.5 1.79", "156 In2GaZn 1.006 1.61 0.5 1.22", "157 In3Zn 0.989 1.85 1.0 0.76", "158 Ga2Zn 1.011 1.59 1.0 0.75", "159 InGaZn2 0.985 1.77 0.4 1.36", "160 In3Zn 0.996 1.74 0.5 1.08", "161 InGa2Zn 1.024 1.54 0.4 1.59"], "mean_eV": 0.94, "standard_deviation_eV": 0.41, "mean_by_metals_eV": {"In2Zn": "0.51 at 3 sites", "InZn2": "0.54 at 3 sites", "In3Zn": "0.62 at 6 sites", "InZn3": "0.83 at 14 sites", "InGaZn": "0.84 at 5 sites", "In2Zn2": "0.85 at 14 sites", "In2GaZn": "0.98 at 6 sites", "In2Ga": "0.99 at 10 sites", "GaZn3": "1.26 at 3 sites", "InGaZn2": "1.35 at 15 sites"}}, "O_on_which_no_minimum_was_kept": {"InGaZn2": 1, "GaZn2": 1}, "cell's_gap_eV": {"r²SCAN": 1.14, "HSE06": 2.24, "DD-PBE0": 3.03, "HISS": 3.15, "HSE06, relaxed": 2.3}, "lowest_at_charge_+1": [{"site": "O 77 (In3Zn)", "its_metals_in_the_perfect_film_(and_how_many_O_each_has)": "Zn at 1.94 Å (5 O), In at 2.06 Å (5 O), In at 2.29 Å (5 O), In at 2.38 Å (6 O)", "hydrogen_is": "a hydroxyl", "hydrogen": [{"nearest_O_Å": 0.979, "next_O_Å": 1.98, "between_those_O_Å": 2.78, "nearest_O's_metals": "Zn at 2.08 Å (5 O), In at 2.20 Å (5 O), In at 2.28 Å (6 O)", "Bader_charge_e": 0.62}], "H's_wavenumbers_cm⁻¹": [3503, 933, 811], "film's_change": {"furthest_move": "Ga by 1.03 Å", "move_over_0.5_Å": "1 Ga, 4 O, 2 In and 1 Zn", "bonds_broken": "2 In–O, 1 Ga–O and 3 Zn–O", "bonds_made": "2 In–O, 1 Ga–O and 3 Zn–O"}, "atoms_within_3.5_Å_xyz": "H 0.00 0.00 0.00; O 0.27 0.49 0.80; O -1.48 -1.20 -0.54; O 1.00 -0.06 -1.96; Zn 2.29 0.71 0.38; Zn -0.23 -1.52 -2.08; In -1.35 0.04 2.23; In -0.21 2.68 0.38; O -1.73 1.96 -1.01; In -2.98 0.17 -0.79; O 1.73 2.57 -0.59; O 3.00 -1.16 -0.33; O -1.43 2.26 2.18; O 0.22 -3.24 -1.22", "formation_energy_eV": {"r²SCAN": -1.47, "HSE06": -1.29, "DD-PBE0": -0.96, "HISS": -0.93, "HSE06, relaxed": -1.25}}, {"site": "O 77 (In3Zn)", "its_metals_in_the_perfect_film_(and_how_many_O_each_has)": "Zn at 1.94 Å (5 O), In at 2.06 Å (5 O), In at 2.29 Å (5 O), In at 2.38 Å (6 O)", "hydrogen_is": "a hydroxyl", "hydrogen": [{"nearest_O_Å": 0.982, "next_O_Å": 1.89, "between_those_O_Å": 2.74, "nearest_O's_metals": "Zn at 2.09 Å (5 O), In at 2.20 Å (5 O), In at 2.27 Å (6 O)", "Bader_charge_e": 0.62}], "H's_wavenumbers_cm⁻¹": [3441, 954, 848], "film's_change": {"furthest_move": "O by 0.81 Å", "move_over_0.5_Å": "3 O and 2 In", "bonds_broken": "2 In–O and 3 Zn–O", "bonds_made": "2 In–O and 2 Zn–O"}, "atoms_within_3.5_Å_xyz": "H 0.00 0.00 0.00; O 0.32 0.51 0.78; O -1.40 -1.11 -0.62; O 1.10 0.01 -1.99; Zn 2.34 0.74 0.30; Zn -0.11 -1.45 -2.10; In -1.28 0.11 2.23; In -0.09 2.70 0.37; O -1.66 2.05 -1.03; In -2.91 0.26 -0.82; O 1.81 2.60 -0.63; O 3.09 -1.10 -0.38; O 0.31 -3.17 -1.21; Ga -1.61 -2.96 -0.51; O -1.33 2.35 2.15; O -3.20 0.48 1.22", "formation_energy_eV": {"r²SCAN": -1.35, "HSE06": -1.19, "DD-PBE0": -0.86, "HISS": -0.86, "HSE06, relaxed": -1.15}}], "lowest_H⁻_at_charge_−1,_from_162_starts": [{"hydrogen_is": "H on metal", "hydrogen": [{"nearest_O_Å": 2.903, "its_metals": "Zn at 1.75 Å (3 O), In at 1.88 Å (4 O)", "Bader_charge_e": -0.43}], "H's_wavenumbers_cm⁻¹": [1417, 829, 618], "film's_change": {"furthest_move": "O by 2.63 Å", "move_over_0.5_Å": "2 O, 2 Zn and 1 In", "bonds_broken": "2 In–O and 3 Zn–O", "bonds_made": "3 In–O"}, "atoms_within_3.5_Å_xyz": "H 0.00 0.00 0.00; Zn -0.95 -1.36 -0.54; In 0.27 1.76 -0.59; O -2.01 -0.50 -2.03; O 0.43 -2.54 -1.33; Zn 2.10 -1.92 -0.74; O -2.76 0.36 0.97; O 1.97 1.27 -1.81; O -0.44 -1.21 2.80; O -1.72 2.54 -0.47; O 3.08 0.51 0.98; O -2.27 -2.33 0.52; O -0.38 1.96 -2.68; Zn 0.76 -2.54 2.11; Ga -0.94 0.32 -3.32", "formation_energy_eV": {"r²SCAN": 0.72, "HSE06": 0.66, "DD-PBE0": 0.32, "HISS": 0.33, "HSE06, relaxed": 0.63}}, {"hydrogen_is": "H on metal", "hydrogen": [{"nearest_O_Å": 2.565, "its_metals": "Zn at 1.67 Å (3 O), In at 1.96 Å (4 O)", "Bader_charge_e": -0.47}], "H's_wavenumbers_cm⁻¹": [1558, 797, 549], "film's_change": {"furthest_move": "Zn by 0.63 Å", "move_over_0.5_Å": "1 Zn", "bonds_broken": "1 In–O and 1 Zn–O"}, "atoms_within_3.5_Å_xyz": "H 0.00 0.00 0.00; Zn 0.86 1.10 0.91; In -0.30 -0.34 -1.91; O -1.53 -1.76 -1.07; O -0.57 2.35 1.36; O 1.87 -0.67 -1.98; O -0.61 1.67 -2.31; O 1.38 -0.03 2.58; O 2.63 1.47 0.28; Zn -2.23 1.54 1.38; In -1.02 -2.75 0.81; O 1.00 -3.01 0.76; O -1.13 -1.60 2.76", "formation_energy_eV": {"r²SCAN": 1.03, "HSE06": 0.94, "DD-PBE0": 0.59, "HISS": 0.57, "HSE06, relaxed": 0.91}}], "level_(+1/−1)_with_H⁻_alone_at_−1,_from_the_conduction_edge_eV": {"r²SCAN": 1.1, "HSE06": 0.98, "DD-PBE0": 0.64, "HISS": 0.63, "HSE06, relaxed": 0.94}, "methods_agree_on_its_sign": true, "lowest_hydroxyls_beside_two_trapped_electrons_at_charge_−1,_from_405_starts": [{"hydrogen_is": "a hydroxyl", "hydrogen": [{"nearest_O_Å": 0.974, "next_O_Å": 2.09, "between_those_O_Å": 3.06, "nearest_O's_metals": "Zn at 2.16 Å (6 O), In at 2.19 Å (5 O), Zn at 2.28 Å (5 O)", "Bader_charge_e": 0.57}], "trapped_electrons": {"of_the_highest_filled_level": "In with 3 O has 26% (and gains 0.86 e), Zn with 3 O has 13% (and gains 0.25 e)", "closest_of_those_metals": "In–Zn at 2.83 Å, against 3.37 in the perfect film"}, "H's_wavenumbers_cm⁻¹": [3563, 965, 777], "film's_change": {"furthest_move": "O by 2.66 Å", "move_over_0.5_Å": "2 O, 2 In and 2 Zn", "bonds_broken": "4 In–O and 2 Zn–O", "bonds_made": "3 In–O"}, "atoms_within_3.5_Å_xyz": "H 0.00 0.00 0.00; O -0.97 0.10 -0.03; O 2.07 0.06 0.31; Zn -1.06 2.26 -0.10; Zn 1.32 0.76 2.01; O 0.36 -1.13 -2.25; Zn -1.13 0.17 -2.30; In -1.80 -0.75 1.81; In 1.72 -2.12 0.13; O 0.29 2.34 1.40; O 0.10 -0.61 2.78; O 0.68 2.43 -1.40; In 2.59 1.67 -0.90; O -1.73 -2.68 1.11; O -2.29 1.66 -1.89", "formation_energy_eV": {"r²SCAN": 0.16, "HSE06": 0.06, "DD-PBE0": -0.27, "HISS": -0.05, "HSE06, relaxed": 0.03}, "notes": ["It came from the search at a single site, whose runs are in that one's record.", "The film doesn't go back once this form is undone, but in r²SCAN stays 0.78 eV over where it began, which could hide a gain of its own."]}, {"hydrogen_is": "a hydroxyl", "hydrogen": [{"nearest_O_Å": 0.981, "next_O_Å": 1.91, "between_those_O_Å": 2.88, "nearest_O's_metals": "Zn at 2.14 Å (5 O), In at 2.21 Å (5 O), Zn at 2.27 Å (5 O)", "Bader_charge_e": 0.59}], "trapped_electrons": {"of_the_highest_filled_level": "In with 3 O has 27% (and gains 0.88 e), Zn with 3 O has 13% (and gains 0.25 e)", "closest_of_those_metals": "In–Zn at 2.78 Å, against 3.37 in the perfect film"}, "H's_wavenumbers_cm⁻¹": [3424, 1030, 875], "film's_change": {"furthest_move": "O by 2.71 Å", "move_over_0.5_Å": "4 O, 2 Zn and 2 In", "bonds_broken": "5 In–O and 2 Zn–O", "bonds_made": "3 In–O and 1 Zn–O"}, "atoms_within_3.5_Å_xyz": "H 0.00 0.00 0.00; O -0.97 0.10 -0.09; O 1.87 -0.05 0.39; Zn -1.15 2.23 -0.08; Zn 1.25 0.80 2.03; Zn -1.12 0.17 -2.35; In -1.83 -0.73 1.77; O 0.40 -1.13 -2.38; O 0.16 2.35 1.42; In 1.70 -2.19 0.08; O 0.04 -0.60 2.77; O 1.06 2.47 -1.33; In 2.70 1.09 -1.11; O -1.77 -2.65 1.08; O -2.26 1.69 -1.93", "formation_energy_eV": {"r²SCAN": 0.19, "HSE06": 0.12, "DD-PBE0": -0.21, "HISS": 0.03, "HSE06, relaxed": 0.09}, "notes": ["The film doesn't go back once this form is undone, but in r²SCAN stays 1.34 eV over where it began, which could hide a gain of its own."]}, {"hydrogen_is": "a hydroxyl", "hydrogen": [{"nearest_O_Å": 0.983, "next_O_Å": 1.89, "between_those_O_Å": 2.82, "nearest_O's_metals": "Zn at 2.04 Å (4 O), Zn at 2.10 Å (4 O), In at 2.28 Å (5 O)", "Bader_charge_e": 0.6}], "trapped_electrons": {"of_the_highest_filled_level": "In with 4 O has 19% (and gains 0.67 e), Zn with 3 O has 17% (and gains 0.39 e)", "closest_of_those_metals": "In–Zn at 2.73 Å, against 4.83 in the perfect film"}, "H's_wavenumbers_cm⁻¹": [3382, 1075, 852], "film's_change": {"furthest_move": "In by 1.33 Å", "move_over_0.5_Å": "1 In, 2 Zn and 2 O", "bonds_broken": "2 In–O and 2 Zn–O", "bonds_made": "1 In–O and 1 Zn–O"}, "atoms_within_3.5_Å_xyz": "H 0.00 0.00 0.00; O 0.95 0.21 0.15; O -1.56 -0.50 -0.93; Zn 1.70 -1.70 0.62; Zn 1.27 2.14 0.73; Zn -0.40 -1.99 -1.65; In 1.77 0.65 -1.93; In -1.74 1.50 -1.58; O 1.35 -1.40 -2.17; O 0.27 -2.94 0.11; O -0.02 1.16 -2.79; O -0.58 3.09 -0.81; O -0.42 0.44 3.24; Zn -1.34 -2.81 1.18", "formation_energy_eV": {"r²SCAN": 0.42, "HSE06": 0.21, "DD-PBE0": -0.12, "HISS": -0.02, "HSE06, relaxed": 0.18}, "notes": ["Here, in r²SCAN, the highest filled level lies over the conduction edge or within 0.3 eV of it, so in a larger cell the band may take its electrons."]}, {"hydrogen_is": "a hydroxyl", "hydrogen": [{"nearest_O_Å": 0.981, "next_O_Å": 1.89, "between_those_O_Å": 2.81, "nearest_O's_metals": "Zn at 2.04 Å (4 O), Zn at 2.11 Å (4 O), In at 2.32 Å (5 O)", "Bader_charge_e": 0.59}], "trapped_electrons": {"of_the_highest_filled_level": "In with 3 O has 21% (and gains 0.71 e), Zn with 3 O has 17% (and gains 0.37 e)", "closest_of_those_metals": "In–Zn at 2.55 Å, against 4.28 in the perfect film"}, "H's_wavenumbers_cm⁻¹": [3419, 1077, 806], "film's_change": {"furthest_move": "In by 1.17 Å", "move_over_0.5_Å": "1 In and 2 Zn", "bonds_broken": "1 In–O and 2 Zn–O", "bonds_made": "1 Zn–O"}, "atoms_within_3.5_Å_xyz": "H 0.00 0.00 0.00; O 0.96 0.17 0.10; O -1.58 -0.47 -0.92; Zn -0.27 -1.85 -1.63; Zn 1.72 -1.74 0.56; Zn 1.24 2.10 0.69; In 1.85 0.66 -1.99; In -1.78 1.51 -1.58; O 0.26 -2.95 0.01; O -0.02 1.11 -2.78; O 1.55 -1.39 -2.19; O -0.40 0.37 3.07; O -0.53 3.05 -0.83; Zn -1.38 -2.89 1.05", "formation_energy_eV": {"r²SCAN": 0.46, "HSE06": 0.27, "DD-PBE0": -0.06, "HISS": 0.05, "HSE06, relaxed": 0.25}, "notes": ["Here, in r²SCAN, the highest filled level lies over the conduction edge or within 0.3 eV of it, so in a larger cell the band may take its electrons."]}], "that_level_with_the_lower_of_H⁻_and_a_hydroxyl_beside_two_trapped_electrons_eV": {"r²SCAN": 0.82, "HSE06": 0.68, "DD-PBE0": 0.34, "HISS": 0.44, "HSE06, relaxed": 0.64}, "methods_agree_on_that_one's_sign": true, "notes": ["The defect was undone at 57 minima of charge +1, and the film gained under 0.05 eV at each."], "run_times": ["rough r²SCAN relaxations of a search, in our DFT code, 180 runs (162 to 163 atoms): 113 to 2,512 s each on 4 vCPUs (AMD EPYC, Intel Xeon).", "r²SCAN single points at the search's sites, with the search for lower states, in our DFT code, 4 runs (163 atoms): 1,833 to 8,217 s each on 8 vCPUs (AMD EPYC, Intel Xeon).", "r²SCAN relaxation and single point, in our DFT code, 12 runs (162 to 163 atoms): 160 to 712 s each on 8 vCPUs (AMD EPYC, Intel Xeon).", "single points in HSE06, DD-PBE0, HISS, with the search for lower states, in our DFT code, 3 runs (162 to 163 atoms): 574 to 2,184 s each on 16 vCPUs (AMD EPYC, Intel Xeon).", "HSE06 relaxation and single point, in our DFT code, 3 runs (162 to 163 atoms): 355 to 2,162 s each on 16 vCPUs (AMD EPYC, Intel Xeon).", "rough r²SCAN relaxations of a search, in our DFT code (162 atoms): 32 s on 8 vCPUs (AMD EPYC).", "single points in r²SCAN, HSE06, DD-PBE0, HISS, with the search for lower states, in our DFT code (162 atoms): 3,157 s on 32 vCPUs (Intel Xeon).", "single points in HSE06, with the search for lower states, in our DFT code (162 atoms): 38 s on one H100.", "single points in HSE06, DD-PBE0, HISS, with the search for lower states, in our DFT code, 18 runs (163 atoms): 39 to 59 s each on one H100.", "HSE06 relaxation and single point, in our DFT code, 8 runs (163 atoms): 22 to 27 s each on one H100.", "the whole cell's rough r²SCAN force constants, by finite differences, in our DFT code, 15 runs (163 atoms): 129 to 166 s each on one H100.", "r²SCAN saddle search and single point, in our DFT code, 10 runs (163 atoms): 186 to 801 s each on 8 vCPUs (AMD EPYC, Intel Xeon).", "HSE06 saddle search and single point, in our DFT code, 10 runs (163 atoms): 28 to 40 s each on one H100.", "the molecule H₂ in each method, in our DFT code (2 atoms): 46 s on one H200.", "r²SCAN force constants by finite differences, in our DFT code, 10 runs (163 atoms): 176 to 1,268 s each on 8 vCPUs (AMD EPYC, Intel Xeon)."]}